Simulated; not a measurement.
{"formula": "Ca2B6O11", "space_group": "P2_1/c", "property": "spin–orbit splittings at the band edges", "method": {"name": "r²SCAN with spin–orbit coupling", "program": "dft", "known_error": "In our tests on 11 semiconductors with no atom heavier than tellurium, r²SCAN's split-off energies were typically 5% under the measured ones (in Carrier and Wei, arXiv:cond-mat/0403409), while its gaps are usually too narrow, and its spin splittings have had only one test against measurement (Sakano et al., arXiv:1205.3005)."}, "notes": ["The bands, and so the gap, were made self-consistent with spin–orbit coupling, with no atom moved.", "The crystal has an inversion, which with time reversal keeps every level twofold, so no band's spins are split.", "Coordinates of k are in the reciprocal axes of the conventional cell.", "The remaining notes are on the crystal's structure and ground state.", "The gap in r²SCAN is typically 20 to 30% too narrow, by our tests."], "structure": {"cell": {"a": 8.568, "b": 10.724, "c": 8.631, "beta": 111.31}, "sites": [["Ca", "4e", 0.0251, 0.0085, 0.2814], ["Ca", "4e", 0.4157, 0.1615, 0.6406], ["B", "4e", 0.0092, 0.2495, 0.9881], ["B", "4e", 0.196, 0.237, 0.3073], ["B", "4e", 0.24, 0.6157, 0.6212], ["B", "4e", 0.2852, 0.6554, 0.1006], ["B", "4e", 0.287, 0.0635, 0.9599], ["B", "4e", 0.4163, 0.08, 0.267], ["O", "4e", 0.0709, 0.1988, 0.1543], ["O", "4e", 0.0803, 0.6527, 0.6261], ["O", "4e", 0.1142, 0.6351, 0.0287], ["O", "4e", 0.1437, 0.195, 0.4448], ["O", "4e", 0.2199, 0.5506, 0.463], ["O", "4e", 0.2239, 0.1241, 0.8075], ["O", "4e", 0.326, 0.5352, 0.7647], ["O", "4e", 0.3458, 0.7264, 0.6376], ["O", "4e", 0.362, 0.1803, 0.3462], ["O", "4e", 0.3983, 0.5582, 0.1378], ["O", "4e", 0.3997, 0.1189, 0.0959]], "relaxed_in": "r²SCAN", "starting_structure": "a calculated one from the Materials Project"}, "values": {"r²SCAN_gap_without_the_coupling_eV": 6.31, "r²SCAN_gap_with_the_coupling_eV": 6.31, "valence_top_at": "zone-boundary point k = (0.5, 0, 0)", "conduction_bottom_at": "Γ", "valence_spin_splitting_meV": 0, "valence_spin_splitting_coefficient_α_eV_Å": 0, "conduction_spin_splitting_meV": 0, "conduction_spin_splitting_coefficient_α_eV_Å": 0}, "ground_state": {"method": "r²SCAN", "program": "dft", "energy_above_hull_meV_per_atom": 0, "magnetic_order": "none"}, "notes_on_the_results": {"notes": ["Without the coupling, neither edge is a threefold level that lies clear of the other bands, so no split-off energy is given."]}, "run_times": {"this_property": ["r²SCAN+SOC single point with band energies (76 atoms, 16 k-points, with a search for the band edges over many further k-points): 87 s on 16 vCPUs (AMD EPYC)."]}}